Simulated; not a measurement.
{"formula": "La3Cu2Au4", "space_group": "C2/m", "property": "relaxed structure and formation energy", "method": {"name": "r²SCAN", "program": "our DFT code", "known_error": "On alloys and other crystals with few anions or none in our tests, it missed measured formation enthalpies by 0.05 eV per atom and volumes by 1.5% on average. Its competing phases and elements may have used any of our builds. Put on one zero, their energies agreed within 0.13 meV per atom in nine of ten, but about one magnetic run in fifty ended in another state."}, "notes": ["A learned potential took the relaxation's first steps, and DFT finished it. No distortion of lower symmetry was looked for, except any that an order of spins or orbitals brings, so the crystal may be unstable against one.", "The values with spin–orbit coupling rest on a further run, with no atom moved. All the others leave it out. In our tests on six compounds, our DFT code and VASP differed by 0.01 eV per atom on average in the coupling's effect on the formation energy.", "The hull is built from a list of measured and predicted phases of these elements, in the same method. Most of those were relaxed by a learned potential and then loosely by DFT, which in a few left the potential's cell as it was.", "In our tests the cohesive energies of 22 transition metals missed by 0.4 eV per atom on average, and a compound carries its elements' errors in proportion.", "The states at the Fermi level are averaged over about 0.1 eV.", "A label such as La1 counts that element's sites, in the structure's order.", "The formation energy is relative to double hcp La, fcc Cu and fcc Au.", "Our list of phases has no other structure of this formula, so none was compared."], "structure": {"cell": {"a": 11.072, "b": 4.56, "c": 8.841, "beta": 110.73}, "sites": [["La", "2a", 0, 0, 0], ["La", "4i", 0.3339, 0, 0.3344], ["Cu", "4i", 0.3906, 0, 0.7176], ["Au", "4i", 0.0604, 0, 0.3831], ["Au", "4i", 0.2849, 0, 0.9329]], "relaxed_in": "r²SCAN", "before_relaxation": {"source": "a calculated one from the Alexandria database", "space_group": "C2/m", "cell": {"a": 11.069, "b": 4.642, "c": 8.841, "beta": 111.11}, "sites": [["La", "2a", 0, 0, 0], ["La", "4i", 0.3343, 0, 0.3341], ["Cu", "4i", 0.3911, 0, 0.717], ["Au", "4i", 0.0611, 0, 0.3832], ["Au", "4i", 0.2849, 0, 0.9343]]}}, "values": {"formation_energy_eV_per_atom": -0.706, "energy_above_hull_meV_per_atom": 0, "cohesive_energy_eV_per_atom": 4.4, "band_gap_eV": 0.0, "states_at_fermi_level_per_eV_per_atom": 0.66, "unenhanced_sommerfeld_coefficient_mJ_per_K2_per_mol_of_atoms": 1.55, "density_g_per_cm3": 10.59, "volume_Å3_per_atom": 23.2, "magnetic_order": "none", "formation_energy_with_spin_orbit_eV_per_atom": -0.726, "band_gap_with_spin_orbit_eV": 0.0, "states_at_fermi_level_with_spin_orbit_per_eV_per_atom": 0.65, "dimensions_of_bonding": 3, "is_polar": false, "nearest_neighbours_Å": {"Cu–Au": 2.56, "La–Au": 3.2}, "neighbours": {"La1": "8 Au (4 at 3.20, 2 at 3.21 and 2 at 3.41 Å), 4 Cu at 3.28 Å and 2 La at 3.83 Å", "La2": "8 Au at 3.21 to 3.40 Å, 4 Cu (1 at 3.22, 1 at 3.24 and 2 at 3.28 Å) and 2 La at 3.80 and 3.83 Å", "Cu": "3 Au (1 at 2.56 and 2 at 2.57 Å) and 6 La (1 at 3.22, 1 at 3.24 and 4 at 3.28 Å)", "Au1": "2 Cu at 2.57 Å, 1 Au at 2.83 Å and 6 La (2 at 3.21, 2 at 3.28 and 2 at 3.30 Å)", "Au2": "1 Cu at 2.56 Å, 2 Au at 2.80 Å and 6 La at 3.20 to 3.41 Å"}, "lowest_mixture_of_other_formulas": [{"formula": "La3Au4", "space_group": "R-3", "share_of_atoms": 0.658, "formation_energy_eV_per_atom": -0.904, "structure_is_by_analogy": true}, {"formula": "LaCu13", "space_group": "Fm-3c", "share_of_atoms": 0.239, "formation_energy_eV_per_atom": -0.077, "structure_is_from": "the Materials Project"}, {"formula": "LaAu2", "space_group": "Imma", "share_of_atoms": 0.103, "formation_energy_eV_per_atom": -0.883, "structure_is_from": "the Materials Project"}], "energy_above_that_mixture_meV_per_atom": -2}, "notes_on_the_results": {"notes": ["The relaxed crystal is itself among the listed phases, one from Alexandria.", "No lower state came from starting with parallel or opposed spins."]}, "run_times": {"relaxation_and_ground_state": ["The learned potential PET-MAD, first guess at the structure, which DFT may not use (9 atoms): 12 s on 4 vCPUs (AMD EPYC).", "Our DFT code, r²SCAN single point, 3 runs (9 atoms): from 11 s (180 k-points, light settings) to 14 s (50 k-points, spin-polarised) on 4 vCPUs (AMD EPYC), summing to 37 s.", "Our DFT code, r²SCAN single point, 9 runs: from 8 s (9 atoms, 180 k-points, spin-polarised, light settings) to 26 s (18 atoms, 90 k-points, spin-polarised, light settings) on 16 vCPUs (AMD EPYC), summing to 2.0 min.", "Our DFT code, r²SCAN relaxation, 2 runs (9 atoms, 5 steps): 16 s (192 k-points) and 27 s (480 k-points) on 16 vCPUs (AMD EPYC).", "Our DFT code, r²SCAN single point with band energies (9 atoms, 240 k-points, bands at 264 k-points): 20 s on 16 vCPUs (AMD EPYC).", "Our DFT code, r²SCAN single point with density of states (9 atoms, 98 k-points, 784-point k-mesh for the density of states): 13 s on 16 vCPUs (AMD EPYC).", "Our DFT code, r²SCAN+SOC single point with density of states (9 atoms, 98 k-points, 784-point k-mesh for the density of states): 47 s on 16 vCPUs (AMD EPYC).", "Together these used 68 vCPU-minutes."]}}